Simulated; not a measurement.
{"formula": "Ce6Pd6P17", "space_group": "I-43m", "property": "optical response and colour of a metal", "method": {"name": "r²SCAN", "program": "dft", "known_error": "In our tests on 21 metals, its reflectance near 633 nm missed the measured one by 4 percentage points in the median, but by 19 to 28 in copper, TiN and AuAl₂, and in an earlier test by 38 in VN."}, "notes": ["The spectrum is that of independent particles, without local fields or spin–orbit coupling. The free electrons' damping isn't calculated, but taken as 0.1 eV. The transitions between bands are smeared by 0.1 eV, and their lifetimes, which would smooth peaks and dips, are left out.", "A reflectance is a flat surface's at normal incidence, and the colour is that of its mirror reflection in daylight. They and ε are means over polarisations. The film is free-standing and has that mean ε, and the sunlight is AM1.5G. The sphere is far smaller than the wavelength, and a value for a range is a mean over photon energy.", "The lowest plasmon is taken as the first energy at which ε₁ rises through zero with an ε₂ under 2, or under 5 if that zero is sharp. The strongest peak of energy loss can lie far higher. Over 8 eV ε₁ often grazes zero, so the plasmon can be many eV wide, and another zero could have counted. Its energy hasn't been tested against measurement.", "The remaining notes are on the crystal's structure and ground state.", "r²SCAN leaves the 4f electron of trivalent Ce at the Fermi level, which can make an insulator a metal. A partly filled 4f shell has several states in r²SCAN, and a calculation can end in one that is up to 0.1 eV per atom above the lowest.", "r²SCAN can give a metal moments that are too large, or that the real one lacks, and can choose the wrong order."], "caution": "Some of these results are doubtful; see the notes after them.", "values": {"unscreened_plasma_energy_of_free_electrons_eV": 1.44, "lowest_plasmon_eV": 16.38, "interband_onset_eV": null, "reflectance_percent": {"450 nm": 46, "550 nm": 47, "633 nm": 45, "650 nm": 44}, "permittivity_at_633_nm": {"ε1": 16, "ε2": 15}, "interband_ε2": {"0.5 eV": 14, "0.75 eV": 9.1, "1 eV": 8.7, "1.25 eV": 8.7, "1.5 eV": 13, "2 eV": 15, "3 eV": 16, "5 eV": 9.4}, "colour_CIELAB": {"L*": 73, "a*": -1, "b*": 0, "C*": 1}, "sunlight_absorbed_by_an_opaque_piece_percent": 56, "daylight_through_a_10_nm_film_percent": 24, "absorption_of_a_small_sphere_in_water_um2_per_um3": {"400 to 700 nm": 9.4, "700 to 1350 nm": 2.9}, "mean_interband_ε2_from_800_to_2500_nm": 10}, "structure": {"cell": {"a": 10.404}, "sites": [["Ce", "12e", 0.2846, 0, 0], ["Pd", "12d", 0.25, 0.5, 0], ["P", "2a", 0, 0, 0], ["P", "8c", 0.2178, 0.2178, 0.2178], ["P", "24g", 0.2104, 0.2104, 0.4293]], "relaxed_in": "r²SCAN", "starting_structure": "a measured one from the Crystallography Open Database"}, "ground_state": {"method": "r²SCAN", "program": "dft", "energy_above_hull_meV_per_atom": 36, "magnetic_order": "ferromagnetic", "kind_of_order_is_decided_in_this_method": false}, "notes_on_the_results": {"notes": ["The mean ε₁ first rises through zero at 0.27 eV, but with an ε₂ of 34 that is too damped to count as a plasmon. The lowest zero that is sharp, or has little loss, is the plasmon at 16.38 eV.", "Up to 8 eV, the mean ε₂ of the transitions between bands has a local peak of 18 at 2.2 eV. It is already over 1 at 0.3 eV, the lowest energy that is looked at, so no onset is given. A clear window, in which it stays under 1 just above the plasmon, is looked for only where the plasmon lies under 5 eV.", "The absorption of a small sphere of it in water has no strong, clear peak between 0.5 and 5 eV, but rises to 47 μm² per μm³ by 5 eV. The sphere's plasmon needs ε₁ near −3.5 and a small ε₂.", "From 5.36 eV to 5.41 eV, ε₁ is negative for one polarisation and positive for another. But to count as hyperbolic it has to be larger in size than ε₂ in both, and no such range is 0.05 eV wide. Within that stretch it comes nearest at 5.39 eV, where ε is −0.18 + 9.6i along a and 0.12 + 9.6i along b.", "These are the figures of the magnetic order that is given, and can change much with that order. The plasma energy and colour can be far off if the moments are false. Correlation, which makes the electrons of a narrow f band heavier, is left out, so the real plasma energies are probably lower. Its magnetic order, with its orbitals, has less symmetry than the structure, and so adds to any difference between polarisations. Domains, or warmth, would average that part out. r²SCAN misplaces the f levels of Ce, so the transitions from or to them are unreliable.", "The remaining notes are on the crystal's structure and ground state.", "The magnetic order is undecided, since the lowest states are too close to rank with confidence."]}, "run_times": {"this_property": ["r²SCAN single point with independent-particle optics, with its SCF unconverged (29 atoms, 180 k-points, 264 empty bands, spin-polarised): 42 min on 16 vCPUs (AMD EPYC).", "r²SCAN single point with independent-particle optics (29 atoms, 180 k-points, 264 empty bands, k·p interpolation between the k-points, spin-polarised): 5.2 h on 16 vCPUs (AMD EPYC).", "Together these used 94 vCPU-hours."]}}